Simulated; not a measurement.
{"formula": "YIr2Ge4", "space_group": "Pnma", "property": "electric field gradients and quadrupole couplings", "method": {"name": "r²SCAN", "program": "dft", "known_error": "These runs use's own PAW data, which differ from the ground state's."}, "notes": ["The gradients are for atoms at rest. Vzz is the tensor's principal value of largest size. A coupling is the size of eQVzz/h, for the isotope's tabulated quadrupole moment Q (Stone, IAEA, INDC(NDS)-0833, 2021). A site's number counts its element's sites in the structure's order.", "Spin–orbit coupling is left out, which can move the gradients at and beside Ir. In our tests it moved some heavy elements' by next to nothing, and Bi's in Bi₂Se₃ by over half."], "caution": "Some of these results are doubtful; see the notes after them.", "values": {"sites": {"Y": {"Vzz_1e21_V_per_m2": 4.24, "asymmetry": 0.36}, "Ir1": {"Vzz_1e21_V_per_m2": -6.1, "asymmetry": 0.29, "Vzz_axis": "along b", "isotope": "191Ir", "quadrupole_coupling_size_MHz": 120, "highest_NQR_line_MHz": 60.9}, "Ir2": {"Vzz_1e21_V_per_m2": -7.77, "asymmetry": 0.5, "Vzz_axis": "along b", "isotope": "191Ir", "quadrupole_coupling_size_MHz": 153, "highest_NQR_line_MHz": 79.9}, "Ge1": {"Vzz_1e21_V_per_m2": -4.61, "asymmetry": 0.06, "isotope": "73Ge", "quadrupole_coupling_size_MHz": 21.9, "highest_NQR_line_MHz": 3.64}, "Ge2": {"Vzz_1e21_V_per_m2": 11.1, "asymmetry": 0.48, "isotope": "73Ge", "quadrupole_coupling_size_MHz": 52.5, "highest_NQR_line_MHz": 8.58}, "Ge3": {"Vzz_1e21_V_per_m2": 5.95, "asymmetry": 0.08, "isotope": "73Ge", "quadrupole_coupling_size_MHz": 28.2, "highest_NQR_line_MHz": 4.7}, "Ge4": {"Vzz_1e21_V_per_m2": 11.2, "asymmetry": 0.54, "isotope": "73Ge", "quadrupole_coupling_size_MHz": 53.2, "highest_NQR_line_MHz": 8.65}}}, "structure": {"cell": {"a": 17.137, "b": 4.16, "c": 6.764}, "sites": [["Y", "4c", 0.1422, 0.25, 0.0055], ["Ir", "4c", 0.2118, 0.25, 0.5222], ["Ir", "4c", 0.468, 0.25, 0.7505], ["Ge", "4c", 0.0653, 0.25, 0.4692], ["Ge", "4c", 0.3061, 0.25, 0.2295], ["Ge", "4c", 0.3191, 0.25, 0.809], ["Ge", "4c", 0.465, 0.25, 0.3693]], "relaxed_in": "r²SCAN", "starting_structure": "a calculated one from the Alexandria database"}, "ground_state": {"method": "r²SCAN", "program": "dft", "energy_above_hull_meV_per_atom": 10, "magnetic_order": "none"}, "notes_on_the_results": {"notes": ["At Ir2, a coarser mesh of k-points changes the gradient by 14%.", "By Löwdin's projections in the DFT code, Ir1's d orbitals hold 8.06 electrons, and dxy + dx²−y² − (dxz + dyz)/2 − dz² is −0.01, with z along the axis of Vzz; Ir2's d orbitals hold 8.06 electrons, and dxy + dx²−y² − (dxz + dyz)/2 − dz² is −0.02, with z along the axis of Vzz. These counts move charge from anions to cations, so they compare only between sites with like neighbours, and to about 0.03 electron. A positive imbalance makes Vzz more positive, but uneven p orbitals, which aren't counted, often outweigh it.", "The gradient at Ir1 and Ir2 is less sure than the known error says.", "At Y, Ge1, Ge2, Ge3 and Ge4, a coarser mesh of k-points may change the gradient by up to a quarter, or by 0.04 × 10²¹ V/m² where it is small."]}, "run_times": {"this_property": ["r²SCAN single point with electric field gradients (28 atoms, 216 k-points): 98 s on 4 vCPUs (Intel Xeon).", "r²SCAN single point with electric field gradients on a coarser k-mesh as a check (28 atoms, 120 k-points): 10 min on 4 vCPUs (Intel Xeon).", "r²SCAN single point (28 atoms, 180 k-points): 93 s on 16 vCPUs (Intel Xeon).", "Together these used 72 vCPU-minutes."]}}